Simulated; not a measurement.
{"formula": "Sc3Ti", "space_group": "Pmm2", "property": "magnetic ground state among collinear orders", "method": {"name": "r²SCAN", "program": "dft", "known_error": "On metals with no moment on V to Ni or in an f shell in our tests, it told rightly whether a magnet has a net moment or is an antiferromagnet in 4 of 7, gave moments to 7 of 18 that have no magnetic order, and made weak magnets' moments several times too large. Its competing phases and elements may have used any of our builds. Put on one zero, their energies agreed within 0.13 meV per atom in nine of ten, but about one magnetic run in fifty ended in another state."}, "notes": ["The moments are spins alone, and a site's is that within a sphere whose radius is about 0.4 of its atom's shortest bond.", "A label such as Sc3 counts that element's sites, in the structure's order.", "r²SCAN can give a metal moments that are too large, or that the real one lacks, and can choose the wrong order."], "caution": "Some of these results are doubtful; see the notes after them.", "values": {"magnetic_order": "antiferromagnetic", "kind_of_order_is_decided_in_this_method": true, "net_moment_μB_per_formula_unit": 0.0, "site_moments_μB": {"Sc3": [0.11, -0.11, 0.0], "Ti": [1.46, -1.46]}, "list_of_orders": [{"order": "the ground state's order (spins opposed in all of the Ti–Ti pairs at 3.19 Å, half at 5.10 Å and none at 5.61 Å)", "energy_meV_per_magnetic_atom": -35}, {"order": "spins opposed in all of the Ti–Ti pairs at 3.19 Å, all at 5.10 Å and none at 5.61 Å", "energy_meV_per_magnetic_atom": -25}, {"order": "spins opposed in all of the Ti–Ti pairs at 3.19 Å, none at 5.10 Å and none at 5.61 Å", "energy_meV_per_magnetic_atom": -19.2}, {"order": "spins opposed in all of the Ti–Ti pairs at 3.19 Å, all at 5.10 Å and all at 5.61 Å", "energy_meV_per_magnetic_atom": -12.6}, {"order": "parallel spins (1.0 μB on Ti)", "energy_meV_per_magnetic_atom": 0}]}, "structure": {"cell": {"a": 3.26, "b": 5.106, "c": 5.542}, "sites": [["Sc", "1a", 0, 0, 0], ["Sc", "1b", 0, 0.5, 0.3305], ["Sc", "1c", 0.5, 0, 0.5096], ["Ti", "1d", 0.5, 0.5, 0.8367]], "relaxed_in": "r²SCAN", "starting_structure": "a calculated one from the Alexandria database"}, "ground_state": {"method": "r²SCAN", "program": "dft", "energy_above_hull_meV_per_atom": 83}, "notes_on_the_results": {"notes": ["By their coarse meshes of k-points, the list's energies can be several meV off.", "Spins are opposed in all of the Ti–Ti pairs at 3.26 Å. The spins form (210) layers 1.6 Å apart, two up and two down.", "This is the lowest state found from 12 collinear starts. The list's distances and energies, per Ti, are from rougher runs with fewer k-points, on the structure relaxed from parallel spins. With the two compared states relaxed and with the full k-points, this state lies 58 meV per Ti below parallel spins. The list leaves out further states, from −12.1 up.", "In its magnetic order, a distortion shifts atoms by up to 0.03 Å, which is averaged out in the structure that is given."]}}